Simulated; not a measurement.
{"title": "A matched pair for the selective deposition of ZrO₂: Zr(NMe₂)₄, with BuSH as the inhibitor, on W(110) and on SiO₂", "precursor": "Zr(NMe₂)₄ [tetrakis(dimethylamido)zirconium]", "inhibitor": "BuSH [butanethiol]", "co-reactant": "H₂O [water]", "series": ["Selective deposition: each precursor, after BuSH [butanethiol], on two surfaces. The first is bare W(110), and the second is amorphous SiO₂ with 4.1 OH per nm²", "Selective deposition: Zr(NMe₂)₄ [tetrakis(dimethylamido)zirconium], after each inhibitor, on two surfaces. The first is bare W(110), and the second is amorphous SiO₂ with 4.1 OH per nm²"], "method": "Plane-wave PAW DFT, on periodic slabs. Learned potentials quenched any glass and proposed the poses and paths, and r²SCAN+rVV10 refined the lowest, so it gives the structures, bond lengths and charges. The other functionals' energies are single points on those structures, with hybrids only where the slab has a gap. A lower pose or path may exist, and only a few sorts of first reaction were searched. On a layer those were up to three sorts at what is left of the surface, and one attack on the inhibitor.", "known_errors": "Such calculations failed our test of whether they predict a measured selectivity. A kinetic rule, which we fixed beforehand, turned their energies into a call of growth on one surface, on the other, or with no selectivity. It was right for 22 of 50 published cases (44%), where always saying “no selectivity” is right for 25. Of the 25 selective cases it got 6 and had 3 backwards, and it called 9 of the other 25 selective. Where all the functionals agreed it was right for 19 of 38. On 24 further cases it got 11, as does that same guess. This tests the slabs, the energies and that rule together, and says nothing of any one energy's accuracy. The simpler comparisons of rates that are given here weren't tested themselves, and neither they nor the methods' agreement should be read as a forecast of whether or where a film grows. Each surface is one small, ideal patch, which is taken to stay as it is. A rate is that of the most reactive site that was found, however scarce, so a face with few such sites can seem as reactive as one with many. Steps, grain boundaries, dirt, later reactions, the precursor's decomposition in the gas and the growth of nuclei are left out, so a ratio of first steps' rates isn't a film's selectivity. This method's transition states missed our check against measurements: r²SCAN+rVV10 put 18 of 19, mostly of small molecules on silicon and metals, lower against the gas than experiments do, and was off by 0.38 eV on average (76% of their mean size, or 3.7 decades in a rate at 250 °C), and rev-vdW-DF2 by 0.30 eV (59%). A second check judged r²SCAN+rVV10's mean errors by pass marks that we fixed beforehand. Its measurements are mostly of small molecules, and its desorptions mostly of weakly bound ones, near 200 K. The 55 free-energy barriers to desorption from metals were 22% off, mostly too high, which passes, but is no better than guessing one value for all (rev-vdW-DF2 was 30% off, mostly too low, and misses). Without Au and Ag r²SCAN+rVV10's error is 32%, which would miss. The 31 on bare oxides and graphite were 18% off, which passes (rev-vdW-DF2 was 29% off, and misses). The 20 prefactors of desorption were 1.5 decades off, mostly too high, which only just passes, but is no better than guessing one value for all. The 16 free-energy barriers to a first reaction on metals were 26% off, mostly too low, which misses (rev-vdW-DF2 was 26% off, mostly too low, and misses). The 14 free-energy barriers to a layer's decomposition on metals were 51% off, mostly too high, which misses, and is no better than guessing one value for all (rev-vdW-DF2 was 50% off, and misses). The worst was four times too high, in a perfect layer that left its fragments no free site, and 3 more layers gave no value. The 10 chances that a precursor reacts at a collision were 4.2 decades off, too high in 8, which misses, and is no better than guessing one value for all (rev-vdW-DF2 was 4.0 decades off, too high in 8, and misses). About half of those references are our estimates from the dose that saturates a face, whereas the calculation is for its best site. The 12 chances that H₂ or CH₄ reacts at a collision with a metal were 1.6 decades off, too high in 12, which passes (rev-vdW-DF2 was 1.0 decades off, too high in 10, and passes). The 43 full layers' densities were 27% off, which misses. On metals the outcome was right for 42 of 43 molecules that react on heating, and 18 of 27 that leave whole, which misses. Another 5 of its slowest cases hadn't ended. No rate was checked for a precursor of Mo, Ru or Hf, on a native oxide, or for any precursor on a layer. The SiO₂ slab isn't in its lowest form. The values here count from the slab as it was prepared, unless they say otherwise.", "definitions": "Energies are electronic ones, in eV, with no zero-point term. A binding energy, a top and a reaction energy count from the surface and the molecule apart, and are negative where they lie lower. A reaction's top is its highest saddle, or what stands in for one, and its products may lie higher still. Its barrier is that top above the whole molecule's bound state, as it's given. No barrier was searched between that state and the gas or a path's start, so the desorption barrier is taken as the binding's size. A reaction's values are those of the site where its path was followed, and its product may lie lower at another. A table of the fastest reaction's rates takes each method's own fastest at each temperature. But on a layer each reaction's way in from the gas was followed too, and gives the top where it's the harder step. A layer's loss counts from the intact layer, with any co-reactant apart. It's that of one of the better-held molecules, so a weaker one may go sooner, and the last ones later. A method that has no value for it is given r²SCAN+rVV10's in the fates. Those and the uptakes are a freshly dosed layer's, before any co-reactant. A star marks what is bound to the surface, and ·H a molecule or ligand that has taken up a hydrogen.", "rates": {"about": "Rates are by transition-state theory, from each named method's energies on r²SCAN+rVV10's structures, with a value for each temperature. The spread is the range of the methods' logarithms. rev-vdW-DF2 and optB88-vdW are close kin, so their agreement shows little. Gases are ideal, with their translation, rigid rotation, symmetry number and spin. Calculated vibrations are r²SCAN+rVV10's harmonic ones, of the whole molecule and of the surface's light atoms that it engages. A small imaginary one counts as real, and any under 50 cm⁻¹ is raised to that. Estimated vibrations come from a rule of ours, which turns a gas's rigid motions into soft vibrations and is fitted to calculated ones, so their prefactors are only typical ones. On 919 calculated states, most of them outside that fit, it misses the free energy's thermal part by 12% on average (about 13-fold in a rate at 280 °C), and by far more with bulky ligands, so it's shifted to match a like calculated state where there is one. For a bulky precursor that is bonded or reacting on an insulator's layer, that shift instead comes from fits of ours to how tightly its structure is held, made on about 4,000 calculated states. With each face left out in turn, they miss those states' thermal part by 5% on average (about threefold in a rate at 250 °C). They're less sure in the most crowded states, and at a top that is no saddle. On a conductor's layer the same fits are used, and are less sure, since they were made on insulators. They're corrected there by half of their mean miss on the clean face, for that precursor or else for others. Every site is taken to cover 0.2 nm², to match the calculated one, to ignore its neighbours and to trap each molecule that strikes it while it's empty. Desorption follows from that by detailed balance. “At once” marks a constant over kT/h, about 10¹³ s⁻¹, where this theory fails and no spread is given. A reaction's rate is how fast an unreacted site is converted for good, if that were its only reaction. A product can fall back until its by-product leaves, or until a further step uses it up, which is assumed to take a second. Only the time that a site spends unreacted is counted, so a rate can exceed that step's. A reaction with no barrier, whose product lies below the bound molecule, is taken straight from the gas, with no wait as that molecule, so its rate is an upper limit. A layer's group that leaves as a molecule counts as lost only once it's in the gas. An H atom that splits off an arriving molecule on a metal is assumed not to return. The rate includes the wait for a molecule, so it can't exceed the collisions, and methods that all reach that limit may still differ on the barrier. Tunnelling, other conformers and a weakly bound molecule's free gliding are left out, so the spread isn't the whole error. These are single steps on an ideal face, and not rates of growth.", "celsius": [150, 250, 350], "pressures_Pa": {"precursor": 10, "inhibitor": 100, "co-reactant": 100}}, "surfaces": {"W(110)": {"is": "bare W(110)", "work_function_eV": {"r²SCAN+rVV10": 4.99}}, "SiO₂": {"is": "amorphous SiO₂ with 4.1 OH per nm²", "note": "This is one patch of 1.5 nm² of one glass, whose sites differ from each other and from other patches'. It has strained small rings, and hollows about 5 Å deep.", "slab's_band_edges_from_the_vacuum_eV": {"r²SCAN+rVV10": {"highest_filled": -8.15, "lowest_empty": -1.93}, "HSE06-D3(BJ)": {"highest_filled": -9.09, "lowest_empty": -1.75}}}}, "precursor_on_the_clean_surfaces": {"W(110)": {"cell": "1.13 nm², 64 atoms before the gas, 3×3 k-points and 510 eV", "whole_molecule": {"held_by": "3 bonds between its Zr and the face's W and 3 bonds between its N and the face's W", "shortest_distances_Å": {"its Zr to the face's W": 2.99, "its N to the face's W": 2.27}, "its_most_stretched_bond": "Zr–N, by 8%", "bader_charge_of_the_bound_molecule_e": -0.42, "binding_energy_eV": {"r²SCAN+rVV10": -4.17, "rev-vdW-DF2": -3.57, "optB88-vdW": -3.51, "spread": "0.66 eV (16%)"}, "vibrations": "calculated", "desorption": {"log10_prefactor_per_second_at_250_C": 24.2, "log10_rate_constant_per_second": {"r²SCAN+rVV10": [-25.2, -15.7, -9.4], "rev-vdW-DF2": [-18.1, -10.0, -4.5], "optB88-vdW": [-17.4, -9.4, -4.1], "spread": [7.8, 6.3, 5.3]}}}, "fastest_reaction_by_r²SCAN+rVV10_at_250_C": {"equation": "Zr(NMe₂)₄ → C₈H₂₃N₄Zr* + H*, by C–H scission", "doubts": ["Some of these results are doubtful; see the notes after them."], "sort": "scission of one of its C–H bonds", "lengths_at_its_top_Å": {"C–H, parting": 1.48}, "bader_charge_of_the_gas's_atoms_at_its_end_e": -1.43, "reaction_energy_eV": {"r²SCAN+rVV10": -5.18, "rev-vdW-DF2": -4.41, "optB88-vdW": -4.19, "spread": "0.99 eV (19%)"}, "vibrations": "calculated", "log10_prefactor_per_second_at_250_C": 13.2, "notes_on_the_results": {"doubts": ["Its reaction energy is that of a lower form of the product, to which no way was calculated."]}}, "other_reactions": [{"equation": "Zr(NMe₂)₄ → Zr(NMe₂)₃* + NMe₂*", "doubts": ["Some of these results are doubtful; see the notes after them."], "r²SCAN+rVV10": {"reaction_energy_eV": -4.42}, "notes_on_the_results": {"doubts": ["At 250 °C its product mostly falls back.", "One of its bonds parts where no saddle was located, so its saddle is that of another stage.", "On its path the molecule comes near its periodic image, so the values include that contact."]}}]}}, "inhibitor_on_the_clean_surfaces": {"W(110)": {"cell": "1.13 nm², 64 atoms before the gas, 3×3 k-points and 510 eV", "whole_molecule": {"held_by": "2 bonds between its S and the face's W", "shortest_distances_Å": {"its S to the face's W": 2.42}, "bader_charge_of_the_bound_molecule_e": -0.22, "binding_energy_eV": {"r²SCAN+rVV10": -2.16, "rev-vdW-DF2": -1.87, "optB88-vdW": -1.83, "spread": "0.33 eV (15%)"}, "vibrations": "calculated", "desorption": {"log10_prefactor_per_second_at_250_C": 18.3, "log10_rate_constant_per_second": {"r²SCAN+rVV10": [-6.5, -1.8, 1.4], "rev-vdW-DF2": [-3.0, 1.1, 3.8], "optB88-vdW": [-2.5, 1.5, 4.2], "spread": [4.0, 3.3, 2.8]}}}, "fastest_reaction_by_r²SCAN+rVV10_at_250_C": {"equation": "BuSH → SBu* + H*, by S–H scission", "doubts": ["Some of these results are doubtful; see the notes after them."], "sort": "scission of its S–H bond", "bader_charge_of_the_gas's_atoms_at_its_end_e": -1.09, "vibrations": "calculated", "notes_on_the_results": {"doubts": ["No barrier was found on the path to its product, so its rate is an upper limit."]}}, "other_reactions": [{"equation": "BuSH → C₄H₉* + S* + H*, in which further bonds part too", "doubts": ["Some of these results are doubtful; see the notes after them."], "notes_on_the_results": {"doubts": ["Bonds other than its own changed too, and the energies include that.", "A path with a saddle 0.62 eV lower was passed over, for its poorer product or its other stages.", "Its reaction energy is that of a lower form of the product, to which no way was calculated."]}}]}, "SiO₂": {"whole_molecule": {"held_by": "2 hydrogen bonds between its S and the face's H", "shortest_distances_Å": {"its S to the face's H": 2.17}, "bader_charge_of_the_bound_molecule_e": 0.09, "binding_energy_eV": {"r²SCAN+rVV10": -0.94, "rev-vdW-DF2": -0.9, "optB88-vdW": -1.14, "HSE06-D3(BJ)": -1.03, "ωB97M-V": -0.94, "spread": "0.24 eV (26%)"}, "vibrations": "calculated", "desorption": {"log10_prefactor_per_second_at_250_C": 17.4, "log10_rate_constant_per_second": {"r²SCAN+rVV10": [7.6, 9.5, 10.8], "rev-vdW-DF2": [8.1, 9.9, 11.1], "optB88-vdW": [5.2, 7.5, 9.1], "HSE06-D3(BJ)": [6.5, 8.6, 10.0], "ωB97M-V": [7.6, 9.5, 10.8], "spread": [2.9, 2.4, 2.0]}}}, "fastest_reaction_by_r²SCAN+rVV10_at_250_C": {"equation": "OH* + BuSH → SBu* + H₂O", "sort": "condensation of its S–H with the face's O–H group", "lengths_at_its_top_Å": {"S–H, parting": 1.68, "Si–O, parting": 1.74, "H–O, forming": 1.16, "Si–S, forming": 2.47}, "desorption_barrier_of_the_by_product_eV": {"r²SCAN+rVV10": 0.2, "rev-vdW-DF2": 0.06, "optB88-vdW": 0.13, "HSE06-D3(BJ)": 0.06, "ωB97M-V": 0.17, "spread": "0.14 eV (70%)"}, "vibrations": "calculated", "log10_prefactor_per_second_at_250_C": 11.9}, "other_reactions": [{"equation": "BuSH → SBu* + H*, by S–H scission, opening one of the face's Si–O bonds", "notes_on_the_results": {"doubts": ["At 250 °C its product mostly falls back.", "A path with a saddle 0.12 eV lower was passed over, for its poorer product or its other stages."]}}]}}, "inhibitor_layers": {"W(110)": {"form": "a layer of C₄H₉S from BuSH, held by S–W bonds (BuSH → C₄H₉S* + ½ H₂)", "molecules_in_the_cell": 9, "molecules_per_nm2": 6.1, "height_Å": 8.1, "bonds_to_the_face": {"S–W": {"for_each_molecule": 2.9, "mean_Å": 2.48}}, "share_of_the_face_hidden_from_above": 0.99, "widest_opening_from_above_Å": 0.4, "widest_opening_with_one_missing_Å": 3.0, "energy_of_adding_the_first_eV": {"r²SCAN+rVV10": -2.84, "rev-vdW-DF2": -2.58, "optB88-vdW": -2.56, "spread": "0.28 eV (10%)"}, "loss_by_heat": {"equation": "C₄H₉S* → C₄H₉* + S*", "doubts": ["Some of these results are doubtful; see the notes after them."], "vibrations": "calculated and estimated", "notes_on_the_results": {"doubts": ["By r²SCAN+rVV10 at 250 °C its product mostly falls back, so its rate of crossing is an upper limit on its decomposing by this path.", "In C₄H₉S* → C₄H₉* + S* nothing was followed to the gas. Its products were reached by no joined path, and may still lie far above their lowest places. So the molecule may decompose nearly as fast as it crosses that top.", "Its reaction energy is that of a lower form of the product, to which no way was calculated.", "The layer is crowded, in that its weakest molecule gains 0.6 eV less than a lone one in r²SCAN+rVV10. Any one molecule's loss can relieve that, so a fast loss may only thin the layer."]}}, "loss_by_H₂O": {"equation": "C₄H₉S* + H₂O → BuSH + OH*", "doubts": ["Some of these results are doubtful; see the notes after them."], "note": "In r²SCAN+rVV10 its top is crossed far faster than this, and the rate is set by the escape of what leaves.", "vibrations": "calculated", "notes_on_the_results": {"doubts": ["This is of H₂O's binding. The face has rearranged under the bound molecule, in that 1 of its W–S bonds parted. The binding includes that, and no barrier to it was searched for.", "The layer is crowded, in that its weakest molecule gains 0.6 eV less than a lone one in r²SCAN+rVV10. Any one molecule's loss can relieve that, so a fast loss may only thin the layer."]}}}, "SiO₂": {"form": "a layer of C₄H₉S from BuSH, held by S–Si bonds, in place of some of the face's OH (BuSH + OH* → C₄H₉S* + H₂O)", "molecules_in_the_cell": 5, "molecules_per_nm2": 3.4, "height_Å": 3.5, "bonds_to_the_face": {"S–Si": {"for_each_molecule": 1.0, "mean_Å": 2.11}}, "share_of_the_face_hidden_from_above": 0.94, "widest_opening_from_above_Å": 1.6, "widest_opening_with_one_missing_Å": 2.4, "face's_protons_left_in_the_cell": {"O–H": 1}, "energy_of_adding_the_first_eV": {"r²SCAN+rVV10": 0.24, "rev-vdW-DF2": 0.19, "optB88-vdW": 0.06, "HSE06-D3(BJ)": 0.06, "ωB97M-V": 0.2, "spread": "0.18 eV (75%)"}, "notes_on_the_results": {"doubts": ["By r²SCAN+rVV10 this form wouldn't be taken up in 100 s at 100 Pa and then stay for a second, between 100 and 300 °C, so the layer may not form.", "At 200 °C, with the inhibitor at 100 Pa and what it gives off at 0.1 Pa, this layer's free energy is about 1.7 eV a cell above that of the clean face, by r²SCAN+rVV10 and a lone molecule's thermal terms. So it would fill only with more of the inhibitor, or less of that gas."]}}}, "precursor_on_a_full_layer": {"W(110)": {"note": "These take the layer as given, though r²SCAN+rVV10 doesn't show it to stay at 150 or 250 or 350 °C.", "cell": "1.48 nm², with 210 atoms in the slab and its layer, 2×2 k-points and a cutoff of 510 eV", "whole_molecule": {"held_by": "no bond or hydrogen bond, going by distances", "shortest_distances_Å": {"its H to an inhibitor's C": 2.73}, "height_of_its_Zr_above_the_undisturbed_layer's_highest_heavy_atom_Å": 4.3, "bader_charge_of_the_bound_molecule_e": 0.01, "binding_energy_eV": {"r²SCAN+rVV10": -0.48, "rev-vdW-DF2": -0.43, "optB88-vdW": -0.68, "spread": "0.25 eV (52%)"}, "vibrations": "estimated", "desorption": {"log10_rate_constant_per_second": {"r²SCAN+rVV10": ["at once", "at once", "at once"], "rev-vdW-DF2": ["at once", "at once", "at once"], "optB88-vdW": [12.2, "at once", "at once"]}}}}, "SiO₂": "It wasn't calculated, since this layer isn't shown to stay at any of these temperatures, by any of the methods."}, "precursor_on_a_layer_with_one_molecule_missing": {"W(110)": {"note": "These take the layer as given, though r²SCAN+rVV10 doesn't show it to stay at 150 or 250 or 350 °C.", "cell": "1.48 nm², with 196 atoms in the slab and its layer, 2×2 k-points and a cutoff of 510 eV", "whole_molecule": {"held_by": "no bond or hydrogen bond, going by distances", "shortest_distances_Å": {"its N to an inhibitor's H": 2.57}, "height_of_its_Zr_above_the_undisturbed_layer's_highest_heavy_atom_Å": 2.9, "bader_charge_of_the_bound_molecule_e": 0.02, "binding_energy_eV": {"r²SCAN+rVV10": -0.7, "rev-vdW-DF2": -0.59, "optB88-vdW": -0.9, "spread": "0.31 eV (44%)"}, "vibrations": "estimated", "desorption": {"log10_rate_constant_per_second": {"r²SCAN+rVV10": [12.0, "at once", "at once"], "rev-vdW-DF2": ["at once", "at once", "at once"], "optB88-vdW": [9.6, 11.4, 12.6]}}}, "notes_on_the_results": {"doubts": ["The search met a form of the layer that lies 0.20 eV below the one that it was given, and its energies count from that."]}}, "SiO₂": "It wasn't calculated, since this layer isn't shown to stay at any of these temperatures, by any of the methods."}, "comparison": {"about": "These are calculated steps on ideal slabs, and no forecast of whether or where a film grows, even where the methods agree. A rule that we built on such steps called 22 of 50 published cases of selective deposition rightly (44%), where always saying “no selectivity” gets 25. What follows comes from the same states as the rates above. The precursor's uptake is how often an empty site gains it for at least a second. Where the bound molecule stays that long, every collision is assumed to count, less any that a calculated saddle before that state turns back. Otherwise it's the collisions times the chance of its likeliest reaction that leaves its central atom there. It has a range where a product can fall back or carry that atom off, or where the whole molecule, if it ignored its neighbours, would fill most sites but leaves within a second, as the further step that uses that state up takes a second or no time. Where r²SCAN+rVV10 has a by-product leave within that second, its calculated exit is the further step, and gives no range. By our own criterion the inhibitor stays where a lone molecule takes the layer's form within 100 s at 100 Pa, and then can't return to the gas within a second. A form that loses an H to a metal, or an acidic one to a bare metallic nitride's N or a metal's adsorbed O (whose hop to the metal is assumed), stays instead unless it's over 0.2 eV uphill in free energy, with that H adsorbed or gone as H₂ at 0.1 Pa, and always where we lack the H's energy. The layer is then taken to be complete, unless heat removes one of its molecules, or takes one over the top of a scission on a metal (other than a β hydrogen's), within a second, which may only thin it, and the precursor then has no rate. Nor has it where a form that wouldn't last crosses such a top, or loses one of two fragments other than H, sooner than it returns to the gas. Otherwise, where no form stays the surface is taken to be clean, though a few molecules may still break there, and where only another form does, whose layer wasn't calculated, the precursor has no rate. A layer is full by our own cut-off on what a further molecule gains, and a missing molecule's site is as it was before the inhibitor came. Further bonds, cross-links and reactions of a molecule's leftover ligands are left out, and only a few sorts of loss were searched. A form that has given off a by-product is assumed not to return, though on a hydroxylated oxide it might, by taking a neighbouring OH's proton.", "the_inhibitor's_fate": {"W(110)": {"r²SCAN+rVV10": ["thins or decomposes", "thins or decomposes", "thins or decomposes"], "rev-vdW-DF2": ["thins or decomposes", "thins or decomposes", "thins or decomposes"], "optB88-vdW": ["thins or decomposes", "thins or decomposes", "thins or decomposes"]}, "SiO₂": {"r²SCAN+rVV10": ["reacts too slowly to stay", "reacts too slowly to stay", "reacts too slowly to stay"], "rev-vdW-DF2": ["reacts too slowly to stay", "reacts too slowly to stay", "reacts too slowly to stay"], "optB88-vdW": ["reacts too slowly to stay", "reacts too slowly to stay", "reacts too slowly to stay"], "HSE06-D3(BJ)": ["reacts too slowly to stay", "reacts too slowly to stay", "reacts too slowly to stay"], "ωB97M-V": ["reacts too slowly to stay", "reacts too slowly to stay", "reacts too slowly to stay"]}}, "log10_of_the_precursor's_uptake_on_W(110)_over_that_on_SiO₂": {"without the inhibitor": {"r²SCAN+rVV10": [0.0, 0.0, 0.0], "rev-vdW-DF2": [0.0, 0.0, 0.0], "optB88-vdW": [0.0, 0.0, 0.0], "spread": [0.0, 0.0, 0.0]}}, "at_250_C": {"without the inhibitor": "By r²SCAN+rVV10, on W(110) the precursor binds by 4.2 eV and stays, and is assumed to be taken up at every collision, which is an upper limit, as any barrier on its way in is left out. On SiO₂ the precursor is taken up by reacting (O–H* + Zr(NMe₂)₄ → O–Zr(NMe₂)₃* + HNMe₂, with further changes of bonds), at about 10^4 s⁻¹. On SiO₂ DFT didn't search for a barrier on the way to that path's start, so the rate may be too high. Its calculated uptake is within tenfold on the two by all 3 methods. It's over 1 s⁻¹ on both by all 3 methods."}}, "run_times": {"about": "Measured hours of all the calculations that this pair draws on, most of which other records share. A card is a GPU.", "programs": ["dft", "dft", "PET-MAD-S 1.6.0", "simple-dftd3 1.7"], "r²SCAN+rVV10": {"core_hours": 1809.13}, "rev-vdW-DF2": {"core_hours": 228.75}, "optB88-vdW": {"core_hours": 237.75}, "HSE06-D3(BJ)": {"core_hours": 6.44, "card_hours": 0.09}, "ωB97M-V": {"core_hours": 11.71, "card_hours": 0.15}, "searches, and other runs": {"core_hours": 653.26, "card_hours": 0.21}}}